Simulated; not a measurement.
{"fragment": "MoCp", "formula": "MoC5H5", "abbreviations": {"Cp": "cyclopentadienyl, C5H5"}, "face": "Mo(110)", "about": "Part of a network of reactions for the thermal atomic layer deposition of Mo on itself. The slab was cut from the crystal at rev-vdW-DF2's lattice (a = 3.149 Å), and is 6.7 Å thick, with its lowest 50% of atoms held. In rev-vdW-DF2's tests of this slab with Cl, CO and an adatom, a finer k-mesh than the energies' moved an energy of adsorption by up to 0.03 eV (1.5%), a wider cell (where the site was the same) by 0.02 eV (0.8%), and more held layers by 0.02 eV (0.9%), where the percentages are of those energies' mean size. ", "method": "Plane-wave PAW DFT. rev-vdW-DF2 made the structures and vibrations, from starts that learned potentials proposed, and r²SCAN+rVV10, optB88-vdW and RPBE are single points on those structures. optB88-vdW is close kin to rev-vdW-DF2, so their agreement shows little, and RPBE has no dispersion, so it binds large fragments too weakly. A star marks what is adsorbed. Each fragment is alone in its cell on a clean face, where a film that grows is crowded and rough. Energies are electronic, with no zero-point energy unless they say so. The slab is Mo64, with its lowest 32 atoms held, in a cell of 1.12 nm² by 25 Å, with a dipole correction. Its k-mesh is 2×2 shifted for structures and 3×3 for energies, which are extrapolated from a Gaussian smearing of 0.2 eV. Each energy had a search for lower electronic states. rev-vdW-DF2's also tested for a magnet, and the other methods have spin only where it found one. Free molecules and solids were relaxed in rev-vdW-DF2 too, in cells and meshes of their own, and each method has one cutoff for them and the slab. Atoms count as bonded within 1.22 times the sum of their covalent radii plus 0.1 Å, and hollows of different stacking aren't told apart. Wavenumbers are with the slab held still, so by the reduced mass the stretch of a bond to one of its atoms is too low, by up to about half where that atom is much the lighter.", "search": "The learned potential PET-MAD relaxed 112 starts, which were made by docking it at random sites. It then tried 96 changes to the lowest. Another learned potential relaxed 144 more starts. DFT relaxed 6 of the proposed structures. Its state came from none of those searches' starts, but from a second search or a saddle's descent.", "known_errors": ["Against 9 binding energies of H, O and small molecules on Ru, Rh and Ir, derived from measurements, the mean absolute error was 0.33 eV (29% of the mean size) in rev-vdW-DF2, 0.49 (43%) in r²SCAN+rVV10, 0.33 (29%) in optB88-vdW and 0.29 (25%) in RPBE. In rev-vdW-DF2, all of them were too strong. RPBE's error is mostly that of NH₃ and two alkanes, which it binds too weakly or not at all. In rev-vdW-DF2, 7 differences between them of over 0.2 eV (0.61 on average) were 25% off, and 100% had the right sign. So rev-vdW-DF2 missed our pass mark (0.2 eV and 25%, with differences under 50% off and 85% right in sign). Trends between faces are barely tested. No measured case had a halogen, a precursor or a large ligand, or was on Mo or a compound.", "In all 26 whole reactions that were checked against tabulated enthalpies (of metal halides, carbonyls and RuO₄), all four methods put the way from the gaseous precursor to the film too far uphill, by a mean 1.6 to 1.9 eV a molecule (47% to 57% of the mean size). Their spread doesn't show this error, and how it's shared among the steps is unknown.", "A random 75 early fragments were searched again, about three times as hard and from another seed. In rev-vdW-DF2 that found a state over 0.1 eV lower (3% of a mean formation energy) in 6 of them, by at most 0.8 eV. The larger ones among them had had about 50 to 65 starts on PET-MAD, where later ones have 112."], "first_starts_that_became_something_else_on_PET-MAD": {"Mo(cyclo[CCHCHCHCH])* + H*": 4}, "formation_energy_eV": {"reaction": "Mo(solid) + 5 CH4(g) → Mo(Cp)* + 7.5 H2(g)", "rev-vdW-DF2": 4.66, "r²SCAN+rVV10": 5.26, "optB88-vdW": 4.72, "RPBE": 6.44, "range": "1.78 eV, 34% of their mean size (0.60 eV without RPBE)", "signs": "agree"}, "in_rev-vdW-DF2": {"bonded": "Mo to 4 Mo; C to 1 Mo; C to 2 Mo (×4)", "bonds_to_the_slab_Å": {"Mo1–Mo(s)": [2.4, 2.4, 2.69, 3.02], "C2–Mo(s)": [2.17], "C4–Mo(s)": [2.35, 2.59], "C6–Mo(s)": [2.31, 2.64], "C8–Mo(s)": [2.32, 2.61], "C10–Mo(s)": [2.35, 2.57]}, "own_bonds_Å": {"Mo1–C2": 2.57, "C2–C4": 1.48, "C4–C6": 1.49, "C6–C8": 1.49, "C2–C10": 1.48, "C8–C10": 1.49}, "bader_charge_e": -1.11, "bader_charges_e": {"Mo1": 0.03, "C2": -0.27, "C4": -0.24, "C6": -0.26, "C8": -0.27, "C10": -0.24}, "work_function_eV": {"clean": 4.84, "with_it": 3.99}, "d_band_centre_of_the_bonded_atoms_when_clean_eV": -0.21, "largest_move_of_a_slab_atom_Å": 0.22, "wavenumbers_cm-1": "94 103 122 132 160 228 264 278 396 538 563 698 701 751 759 796 855 877 893 916 939 972 1005 1174 1182 1194 1243 1278 2722 3025 3030 3038 3044", "poses_and_their_eV_above_it_on_the_structures_mesh": [["Mo to 4 Mo; C to 1 Mo; C to 2 Mo (×4)", 0.0], ["Mo to 4 Mo", 0.35], ["Mo to 4 Mo; C to 1 Mo (×3); C to 2 Mo (×2)", 0.38], ["Mo to 4 Mo; C to 1 Mo (×2); C to 2 Mo (×3)", 0.43]], "structure_Å": "Mo1 0.00 0.00 1.87; C2 -2.05 1.47 2.34; H3 -1.49 1.07 3.23; C4 -2.08 2.93 2.12; H5 -1.30 3.55 2.56; C6 -3.49 3.41 2.08; H7 -3.75 4.28 2.70; C8 -4.36 2.20 2.08; H9 -5.26 2.17 2.70; C10 -3.44 1.02 2.12; H11 -3.78 0.08 2.57; Mo(s) -0.76 -1.38 0.06; Mo(s) -1.73 1.22 0.21; Mo(s) 1.98 -1.40 0.07; Mo(s) 1.05 1.17 0.06; Mo(s) -2.59 3.78 -0.02; Mo(s) -5.27 3.72 0.16; Mo(s) -4.42 1.19 -0.01"}, "notes_on_the_results": {"doubts": ["It has a ring that lies on the slab, and holds its Mo by only one carbon, so it's well on the way to splitting."]}, "run_times": ["a search for a fragment's poses with the learned potential PET-MAD (75 atoms): 452 s on 16 vCPUs (AMD EPYC).", "relaxations with a learned potential, and not DFT (75 atoms): 19 s on one shared H100.", "rev-vdW-DF2 relaxation of a slab, 7 runs (64 to 75 atoms): 29 to 561 s each on 16 vCPUs (AMD EPYC).", "rev-vdW-DF2 single point on a slab, with a search for lower electronic states, 3 runs (64 to 75 atoms): 20 to 371 s each on 16 vCPUs (AMD EPYC).", "r²SCAN+rVV10 single point on a slab, with a search for lower electronic states, 2 runs (64 to 75 atoms): 166 to 170 s each on 16 vCPUs (AMD EPYC).", "optB88-vdW single point on a slab, with a search for lower electronic states, 2 runs (64 to 75 atoms): 41 to 100 s each on 16 vCPUs (AMD EPYC).", "RPBE single point on a slab, with a search for lower electronic states, 2 runs (64 to 75 atoms): 45 to 58 s each on 16 vCPUs (AMD EPYC).", "rev-vdW-DF2 force constants of an adsorbate by finite differences in the DFT code, 2 runs (75 atoms): 656 to 772 s each on 16 vCPUs (AMD EPYC)."]}